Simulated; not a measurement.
{"formula": "Cu2ZrSeS2", "space_group": "C2/m", "property": "electronic permittivity and Born charges", "method": {"name": "HSE06 perturbation theory, with the ions held, on the structure from r²SCAN", "program": "dft", "known_error": "In our tests of HSE06 on 19 crystals without moments, the electronic permittivity was typically 2% from the measured one, and at worst 35% too low."}, "notes": ["The indices and the reflectance, at normal incidence, hold well below the gap and above the vibrations, and the polarisability is by Clausius and Mossotti's relation. A single permittivity is a mean over directions, and the single index and the reflectance follow from the mean electronic permittivity. The principal indices are listed lowest first, and the birefringence is their spread.", "Tensors have x along a and y in the plane of a and b, and a Born tensor is that of the atom at its site's listed position, with a row for each direction of the field. An element's sites are numbered in the structure's order.", "The structure's stability wasn't tested in HSE06.", "The remaining notes are on the crystal's structure and ground state.", "r²SCAN puts Cu's and Ag's filled d levels too high, so such a compound's gap is typically 0.6 to 1.1 eV too narrow, and can close."], "caution": "Some of these results are doubtful; see the notes after them.", "values": {"electronic_permittivity": 7.81, "refractive_index": 2.8, "principal_refractive_indices": [2.602, 2.798, 2.974], "birefringence": 0.371, "reflectance_below_the_gap": 0.224, "electronic_polarisability_Å3_per_formula_unit": 20.1, "electronic_permittivity_tensor": [[7.42, 0, 0.51], [0, 8.84, 0], [0.51, 0, 7.18]], "born_charges_e": [{"site": "Cu1", "mean": 0.4, "tensor": [[0.57, 0, 0.31], [0, 0.23, 0], [0.09, 0, 0.4]]}, {"site": "Cu2", "mean": 0.79, "tensor": [[0.51, 0, -0.09], [0, 1.01, 0], [-0.03, 0, 0.87]]}, {"site": "Zr", "mean": 4.22, "tensor": [[3.6, 0, -0.07], [0, 5.87, 0], [-0.08, 0, 3.19]]}, {"site": "Se", "mean": -2.27, "tensor": [[-1.85, 0, 0.22], [0, -2.84, 0], [0.05, 0, -2.11]]}, {"site": "S1", "mean": -1.94, "tensor": [[-1.46, 0, -0.77], [0, -3.25, 0], [-0.3, 0, -1.09]]}, {"site": "S2", "mean": -1.21, "tensor": [[-1.36, 0, 0.4], [0, -1.01, 0], [0.27, 0, -1.25]]}]}, "structure": {"cell": {"a": 18.874, "b": 3.809, "c": 6.8, "beta": 98.13}, "sites": [["Cu", "4i", 0.0443, 0, 0.1711], ["Cu", "4i", 0.2931, 0, 0.5617], ["Zr", "4i", 0.3563, 0, 0.9635], ["Se", "4i", 0.2463, 0, 0.2177], ["S", "4i", 0.0801, 0, 0.8468], ["S", "4i", 0.4136, 0, 0.6633]], "relaxed_in": "r²SCAN", "starting_structure": "a calculated one from the Open Quantum Materials Database"}, "ground_state": {"method": "r²SCAN", "program": "dft", "energy_above_hull_meV_per_atom": 2, "magnetic_order": "none"}, "notes_on_the_results": {"notes": ["Those differ slightly, which adds to the error of any difference between the runs, and can by itself fail a check.", "The field's first k-mesh was too coarse, so HSE06's response is from a finer one.", "Where the gap without exact exchange is narrow or closed, as it is here, HSE06's electronic permittivity can be far off."]}, "run_times": {"this_property": ["HSE06 single point (12 atoms, 36 k-points): 33 s on 16 vCPUs (Intel Xeon).", "HSE06 DFPT permittivity and Born charges with their ground state (12 atoms, 36 k-points): 10 min on 32 vCPUs (Intel Xeon).", "r²SCAN DFPT permittivity and Born charges with their ground state (12 atoms, 36 k-points): 79 s on 16 vCPUs (AMD EPYC).", "r²SCAN DFPT permittivity and Born charges with their ground state (12 atoms, 135 k-points, 600-point k-mesh for the density and further k-points of its own for the field's response): 4.5 min on 16 vCPUs (Intel Xeon).", "HSE06 DFPT permittivity and Born charges with their ground state (12 atoms, 135 k-points, further k-points of its own for the field's response): 19 min on 32 vCPUs (Intel Xeon).", "Together these used 17 vCPU-hours."]}}